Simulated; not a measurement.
{"formula": "La5Cu4Zn", "space_group": "P4/mmm", "property": "orbital make-up of the electronic states", "method": {"name": "r²SCAN, with Löwdin's projections of the states", "program": "our DFT code", "known_error": "In our tests on 61 crystals, our DFT code and VASP agreed within 0.05 eV on a centre and 1 point on a share nine times in ten, but another choice of orbitals often changes a share by 10 to 60% of itself, and typically moves a centre by 0.1 eV, or by 0.3 for an early metal's d and 0.7 for a metal's p."}, "notes": ["Our DFT code projects the states on free atoms' orbitals, made orthogonal by Löwdin's method, and our own script averages over energy, so counts and shares are approximate.", "A shell's centre is the mean energy of the middle 80% of its filled states, over all its element's atoms, and its marks are the means around their 10% and 90% points. Its count includes its share of the bonds, so a formally empty shell has one too.", "In our tests against measurement (in arXiv:1505.05245 and arXiv:2007.11150), r²SCAN put the d states of Zn and Cd 1.6 to 3.2 eV too high.", "Energies are from the Fermi level, and states are counted down to −12 eV, or −17 for La 5d and Zn 3d. A shell may have gaps between its marks, so its centre is a mean and needn't be a level. Weight in a distant band can pull a mark far out, and the centre too.", "Densities of states are of both spins, and are converged to about 5%, except beside narrow peaks and in dips. Those at the Fermi level are averaged over about 0.1 eV, so beside a steep edge they take in its tail.", "The rest of the states lies in shells that aren't named, such as most elements' outer s, or in no orbital, as between the atoms. Most metals' empty p shells aren't projected on, so their neighbours' counts and shares take in part of that weight.", "The d shell of La is wide enough to take in part of the neighbours' states, so its weight in the filled states and at the Fermi level can be too high.", "The f shell of La is empty in the free atom, so its count is mixed in from other states, and its weight in the filled states and at the Fermi level depends much on the projection."], "structure": {"cell": {"a": 3.667, "c": 18.365}, "sites": [["La", "1a", 0, 0, 0], ["La", "2g", 0, 0, 0.1977], ["La", "2g", 0, 0, 0.3947], ["Cu", "2h", 0.5, 0.5, 0.0983], ["Cu", "2h", 0.5, 0.5, 0.2966], ["Zn", "1d", 0.5, 0.5, 0.5]], "relaxed_in": "r²SCAN", "starting_structure": "a calculated one from the Alexandria database"}, "values": {"filled_shells": {"La 5d": {"electrons_per_atom": 2.4, "centre_eV": -1.82, "lower_mark_eV": -3.9, "upper_mark_eV": -0.2}, "La 4f": {"electrons_per_atom": 0.2, "centre_eV": -1.32, "lower_mark_eV": -3.3, "upper_mark_eV": -0.1}, "Cu 3d": {"electrons_per_atom": 9.7, "centre_eV": -3.02, "lower_mark_eV": -3.3, "upper_mark_eV": -2.6}, "Zn 3d": {"electrons_per_atom": 9.9, "centre_eV": -7.22, "lower_mark_eV": -7.3, "upper_mark_eV": -7.2}}, "states_at_the_fermi_level_per_eV_per_atom": 0.81, "mean_states_per_eV_per_atom_in_ranges_from_the_fermi_level": {"−1.5 to 0 eV": 0.67, "−0.3 to 0 eV": 0.8, "0 to 0.3 eV": 1.0, "0 to 1.5 eV": 1.06}, "shares_at_the_fermi_level_percent": {"La 5d": 68, "La 4f": 7, "Cu 3d": 6, "the rest": 18}, "states_at_the_fermi_level_per_eV_per_atom_of_its_element": {"La 5d": 1.09, "La 4f": 0.12, "Cu 3d": 0.12, "Zn 3d": 0.027}}, "ground_state": {"method": "r²SCAN", "program": "our DFT code", "energy_above_hull_meV_per_atom": 45, "magnetic_order": "none"}, "notes_on_the_results": {"notes": ["Within 1.5 eV of the Fermi level the density of states, per eV and atom and averaged over about 0.1 eV, is highest (1.84) at the upper end of that range. Within 1.5 eV of the Fermi level it is lowest (0.28) at the lower end of that range."]}, "run_times": {"this_property": ["Our DFT code, r²SCAN single point with density of states (10 atoms, 300 k-points, 1,296-point k-mesh for the density of states): 27 s on 16 vCPUs (AMD EPYC)."]}}